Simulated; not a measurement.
{"formula": "SrCoB", "space_group": "P4/nmm", "property": "relaxed structure and formation energy", "method": {"name": "r²SCAN+rVV10", "program": "dft", "known_error": "On layered crystals in our tests, it missed measured formation enthalpies by 0.08 eV per atom and volumes by 1.9% on average. Its competing phases and elements may have used any of our builds. Put on one zero, their energies agreed within 0.13 meV per atom in nine of ten, but about one magnetic run in fifty ended in another state."}, "notes": ["A learned potential took the relaxation's first steps, and DFT finished it. No distortion of lower symmetry was looked for, except any that an order of spins or orbitals brings, so the crystal may be unstable against one.", "The hull is built from a list of measured and predicted phases of these elements, in the same method. Most of those were relaxed by a learned potential and then loosely by DFT, which in a few left the potential's cell as it was.", "In our tests the cohesive energies of 22 transition metals missed by 0.4 eV per atom on average, and a compound carries its elements' errors in proportion.", "The states at the Fermi level are averaged over about 0.1 eV.", "Our list of phases has no other structure of this formula, so none was compared.", "r²SCAN puts the magnetic metals Cr, Fe and Co too low in energy beside many of their compounds, so one that has been made can seem unstable, most of all where that element is among its competing phases. In our tests, the formation energies of CoSb, Co₂P, Zr₂Co, HfCo₂, FeGe, FeSi and Cr₃Si lay about 0.1 to 0.2 eV per atom above measured ones, but those of Pt's alloys with Cr or Fe (CrPt₃, FePt, FePt₃ and Fe₃Pt) lay about as far below."], "values": {"formation_energy_eV_per_atom": -0.223, "energy_above_hull_meV_per_atom": 14, "cohesive_energy_eV_per_atom": 4.63, "band_gap_eV": 0.0, "states_at_fermi_level_per_eV_per_atom": 0.22, "unenhanced_sommerfeld_coefficient_mJ_per_K2_per_mol_of_atoms": 0.53, "density_g_per_cm3": 4.55, "volume_Å3_per_atom": 19.16, "magnetic_order": "none", "dimensions_of_bonding": 2, "is_polar": false, "nearest_neighbours_Å": {"Co–B": 1.97, "Sr–B": 3.09}, "neighbours": {"Sr": "5 B (4 at 3.09 and 1 at 3.30 Å), 4 Co at 3.10 Å and 4 Sr at 3.62 Å", "Co": "4 B at 1.97 Å, 4 Co at 2.56 Å and 4 Sr at 3.10 Å", "B": "4 Co at 1.97 Å and 4 Sr at 3.09 Å [BCo₄Sr₄ square antiprism]"}, "lowest_mixture_of_other_formulas": [{"formula": "SrCo2B2", "space_group": "I4/mmm", "share_of_atoms": 0.833, "formation_energy_eV_per_atom": -0.284, "structure_is_from": "Alexandria"}, {"formula": "Sr", "share_of_atoms": 0.167}], "energy_above_that_mixture_meV_per_atom": 14}, "structure": {"origin_choice": 2, "cell": {"a": 3.618, "c": 8.784}, "sites": [["Sr", "2c", 0.25, 0.25, 0.2866], ["Co", "2a", 0.75, 0.25, 0], ["B", "2c", 0.25, 0.25, 0.9104]], "relaxed_in": "r²SCAN+rVV10", "before_relaxation": {"source": "a calculated one, made by putting other elements into a structure from the Materials Project or the Crystallography Open Database and relaxing it with the learned potential PET-OMat", "space_group": "P4/nmm", "origin_choice": 2, "cell": {"a": 3.646, "c": 8.778}, "sites": [["Sr", "2c", 0.25, 0.25, 0.2888], ["Co", "2a", 0.75, 0.25, 0], ["B", "2c", 0.25, 0.25, 0.9091]]}}, "notes_on_the_results": {"notes": ["The strongest bonds, judged by their lengths, form layers, and the shortest contact between those is Sr–Sr at 4.54 Å.", "The formation energy is relative to fcc Sr (ferromagnetic in r²SCAN+rVV10, unlike the real metal; the moments lower that metal by about 8 meV per Sr atom), ferromagnetic fcc Co (lower in r²SCAN+rVV10 than its usual form) and α-rhombohedral B.", "The relaxed crystal is itself among the listed phases, one from Alexandria.", "No lower state came from starting with parallel or opposed spins.", "It has no gap, as the valence and conduction bands overlap, by at least 0.21 eV."]}, "run_times": {"relaxation_and_ground_state": ["r²SCAN+rVV10 single point, 9 runs: from 6 s (6 atoms, 294 k-points, light settings) to 16 s (6 atoms, 294 k-points, spin-polarised, light settings) on 4 vCPUs (AMD EPYC), summing to 89 s.", "r²SCAN+rVV10 single point, 2 runs (12 atoms, spin-polarised, light settings): 8 s (147 k-points) and 11 s (150 k-points) on 16 vCPUs (AMD EPYC).", "r²SCAN+rVV10 relaxation (6 atoms, 300 k-points, 5 steps): 15 s on 4 vCPUs (AMD EPYC).", "r²SCAN+rVV10 relaxation (6 atoms, 768 k-points, 5 steps): 9 s on 16 vCPUs (AMD EPYC).", "r²SCAN+rVV10 single point with band energies, 2 runs (6 atoms, 384 k-points): 9 s (bands at 31 k-points) and 10 s (bands at 186 k-points) on 4 vCPUs (AMD EPYC).", "r²SCAN+rVV10 single point with band energies (6 atoms, 384 k-points, bands at 546 k-points): 8 s on 16 vCPUs (AMD EPYC).", "Together these used 18 vCPU-minutes."]}}